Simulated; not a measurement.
{"formula": "Ba4TiN4", "space_group": "P-1", "property": "point defect", "of": {"defect": "K on Ba's site", "site": ["Ba", "2i", 0.2471, 0.7304, 0.4604]}, "method": {"name": "DD-RSH-CAM supercell at one k-point, with the atoms held where r²SCAN left them after a search in PBEsol, and corrected for its size", "program": "VASP 6.6.1, with our DFT code for the band gap and the permittivities, and pydefect 0.10.1 for the correction", "known_error": "Four deep acceptors' levels were 0.4 to 1.2 eV deeper than measured."}, "notes": ["VASP then ran DD-RSH-CAM on six of the defect's structures and on the perfect cell, with the atoms held. Those are the states that were stable in r²SCAN or might become so, and the hybrid hasn't tested any other charge. The valence-band top is the perfect cell's highest level, moved by r²SCAN's step from its k-point to the true top, and the gap of 1.9 eV is DD-RSH-CAM's by our DFT code. DD-RSH-CAM's share of exact exchange falls from 100% at short range to 14% at long range, which is the inverse of the crystal's electronic permittivity, and is half way between at 0.4 Å. Where a band edge is made of d levels whose shell isn't full, DD-RSH-CAM's gap can be far too wide: by 1 to 3 eV in the monoxides from MnO to NiO (Liu et al., 2020, J. Phys.: Condens. Matter 32, 015502). In our tests it is 0.7 eV too wide in TiO₂, whose shell is empty, and in LiCoO₂, whose cobalt has no moment, it is 6.5 eV where HSE06 gives 4.2.", "Only the nearest neighbours are listed, so longer bonds may be left out.", "The remaining notes are on the crystal's structure and ground state.", "The gap in r²SCAN is typically 20 to 30% too narrow, by our tests."], "caution": "Some of these results are doubtful; see the notes after them.", "values": {"host_band_gap_eV": 1.91, "stable_charges": [2, -1], "further_charges_may_be_stable": true, "transition_levels": [{"charges": "+2/-1", "above_valence_band_eV": 0.25, "below_conduction_band_eV": 1.66}]}, "structure": {"cell": {"a": 6.716, "b": 6.79, "c": 9.646, "alpha": 72.2, "beta": 79.42, "gamma": 66}, "sites": [["Ba", "2i", 0.2114, 0.005, 0.0617], ["Ba", "2i", 0.2471, 0.7304, 0.4604], ["Ba", "2i", 0.2697, 0.0766, 0.6542], ["Ba", "2i", 0.2914, 0.5245, 0.8797], ["Ti", "2i", 0.2312, 0.3381, 0.2562], ["N", "2i", 0.035, 0.1746, 0.3177], ["N", "2i", 0.0755, 0.6388, 0.1373], ["N", "2i", 0.4004, 0.3141, 0.4113], ["N", "2i", 0.4591, 0.1807, 0.1267]], "relaxed_in": "r²SCAN", "starting_structure": "a calculated one from the Materials Project"}, "ground_state": {"method": "r²SCAN", "program": "our DFT code", "energy_above_hull_meV_per_atom": 44, "magnetic_order": "none"}, "notes_on_the_results": {"notes": ["Charges from +3 to −1 were calculated, in a supercell of 54 atoms whose images lie 10.7 Å apart. There, at one mean-value k-point, away from Γ, VASP relaxed 18 defect structures with PBEsol, and then, with r²SCAN, the best at each charge that the defect held. A relaxation stops, often at its first step in the second functional, once it is predicted to gain under 4 meV more in the first or 8 meV in the second, and that gain is counted. One that runs out of steps may have up to 50 meV left. The size correction (after Kumagai and Oba) uses a static permittivity of 21 to 31 by axis. Of three sites it is on the one that is lowest at a charge of −1, by 0.01 and 0.11 eV in PBEsol. Its other charges were started only there, and on another site its levels may differ. Of the four sites that Ba has, only three were calculated.", "As the Fermi level rises through the gap, the defect's charge goes from +2 to −1. (+2/−1) lies 0.25 eV above the valence-band top and 1.66 eV below the conduction-band bottom. It takes more than one electron at once (negative U), and there the charge +1 lies 0.53 eV higher and 0 lies 0.03 eV higher.", "Counting from the valence-band top, the study from r²SCAN's energies, in HSE06's gap of 1.7 eV, has (0/−1) shallow, about 0.022 eV from the valence-band top by a hydrogen-like model.", "At a charge of −1, it has 4 N at 2.73 to 2.91 Å and 1 Ba at 3.29 Å, where Ba had 4 N at 2.64 to 2.78 Å and 1 Ba at 3.44 Å. At a charge of +2, with one unpaired electron and 72% of the atoms' spin on two N, it has 4 N at 2.73 to 2.93 Å, where Ba had 4 N at 2.64 to 2.78 Å, and lies 0.3 Å off the site, and one N atom has moved 1.8 Å off its site, and two N have formed a bond of 1.38 Å.", "At a charge of +3, DD-RSH-CAM leaves a force of 2.8 eV/Å, net of any in the perfect cell, on an atom of a localised state that misses being stable by 0.22 eV, so that state might gain up to some tenths of an eV by relaxing.", "That near the valence-band top, and at so high a charge, (+2/−1) may not lie in the gap at all, given the error of the correction for the cell's size."]}, "run_times": {"this_property": ["Our DFT code, r²SCAN DFPT permittivity and Born charges with their ground state (18 atoms, 75 k-points, further k-points of its own for the field's response): 1.8 min on 16 vCPUs (Intel Xeon).", "Our DFT code, RPA@r²SCAN dielectric matrix at one q-point with its ground state (18 atoms, 4 k-points, 1,593 empty bands, 150 eV screening cutoff): 42 s on 16 vCPUs (AMD EPYC).", "Our DFT code, DD-RSH-CAM single point (18 atoms, 48 k-points): 1.8 min on 32 vCPUs (AMD EPYC).", "Our DFT code, DD-RSH-CAM's screened stand-in single point with band energies (18 atoms, 48 k-points, bands at 1 k-point): 4.6 min on 32 vCPUs (Intel Xeon).", "Our DFT code, r²SCAN single point (18 atoms, 24 k-points): 18 s on 4 vCPUs (Intel Xeon).", "Our DFT code, HSE06 single point with band energies (18 atoms, 48 k-points, bands at 1 k-point): 2.6 min on 32 vCPUs (Intel Xeon).", "Our DFT code, r²SCAN single point with band energies (18 atoms, 60 k-points, bands at 4 k-points): 10 s on 16 vCPUs (Intel Xeon).", "Our DFT code, r²SCAN DFPT Γ-point phonons, permittivity and Born charges with their ground state (18 atoms, 75 k-points, further k-points of its own for the field's response): 91 s on 16 vCPUs (AMD EPYC).", "pydefect, finite-size charge corrections, 25 runs: 2 to 4 s each on 4 vCPUs, summing to 77 s.", "Its runs, timed or not, include those on the perfect crystal, and the semilocal search for the defect's structures."]}}